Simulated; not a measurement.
{"formula": "BaNi2N4", "space_group": "Cmmm", "property": "plasma frequency and Fermi velocity", "method": {"name": "r²SCAN", "program": "The DFT code and BoltzTraP2 26.3.1", "known_error": "In our tests on 28 metals, its plasma frequencies missed the measured ones by 13% in the median and were mostly too high, most of all in the magnets Fe and FeSn, at 1.7 and 2.6 times the measured."}, "notes": ["BoltzTraP2 interpolated the bands from 320 irreducible k-points. The sums over the Fermi surface are at 300 K, without spin–orbit coupling. The plasma frequency is Drude's, unscreened. All electrons are taken to have one mean free path λ, which isn't calculated. Correlations that make electrons heavier are left out."], "caution": "Some of these results are doubtful; see the notes after them.", "values": {"plasma_frequency_eV": 4.07, "rms_fermi_velocity_1e5_m_per_s": 6.99, "resistivity_times_mean_free_path_1e-16_ohm_m2": 21.1, "lowest_plasma_frequency_eV": 1.17, "highest_plasma_frequency_eV": 6.8, "resistivity_times_mean_free_path_along_best_axis_1e-16_ohm_m2": 7.6, "resistivity_times_mean_free_path_along_worst_axis_1e-16_ohm_m2": 226}, "structure": {"cell": {"a": 4.853, "b": 9.332, "c": 4.602}, "sites": [["Ba", "2a", 0, 0, 0], ["Ni", "4j", 0, 0.3077, 0.5], ["N", "8n", 0, 0.332, 0.1289]], "relaxed_in": "r²SCAN", "starting_structure": "a calculated one from the Alexandria database"}, "ground_state": {"method": "r²SCAN", "program": "dft", "energy_above_hull_meV_per_atom": 25, "magnetic_order": "none"}, "notes_on_the_results": {"notes": ["The plasma frequency is 6.80 eV along c, 1.44 along a and 1.17 along b, with a root mean square of 4.07. On their own k-mesh, these sums have 0.19 states per eV and atom at the Fermi level.", "The resistivity times λ is 7.60 × 10⁻¹⁶ Ω m² along c, 155 along a and 226 along b, with a harmonic mean of 21.1.", "Its free electrons move almost only along one direction. Such a metal often opens a gap by a Peierls distortion, which needs a larger cell or less symmetry than the relaxation allows."]}, "run_times": {"this_property": ["r²SCAN single point with band energies (7 atoms, 432 k-points, bands at 138 k-points): 15 s on 4 vCPUs (AMD EPYC).", "r²SCAN single point with band energies, 2 runs (7 atoms, 432 k-points, bands at 320 k-points): 9 s each on 16 vCPUs (AMD EPYC).", "BoltzTraP2, band interpolation and Boltzmann transport, 2 runs (7 atoms, 5 bands): 5 s (138 irreducible k-points) and 5 s (320 irreducible k-points) on 4 vCPUs (AMD EPYC).", "Together these used 6.5 vCPU-minutes."]}}